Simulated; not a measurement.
{"series": "A free film of HfO2, 6 layers of cations thick, with 8 in each, at its crystal's own lattice, doped with 1 × (2 Al for Hf and 1 O vacancy) in the cell", "what_changes": "the phase and its face", "about": "These values are gathered from the members' own records, and the series may have further members that aren't given here. A pair of members is compared in the methods that have both. The methods disagree on it if two put it in opposite orders, each by more than any stated margin, and it's otherwise too close to tell if one is within that margin. Signs are counted likewise. A percentage is null where the mean size is within the margin. Agreement between methods doesn't show that they're right.", "quantities": [{"quantity": "the segregation energy from the middle to the top layer, in eV for each atom of the first-named dopant", "methods_and_checks": ["Single points, in VASP unless another code is named, on r²SCAN+rVV10 structures that the learned potential PET-MAD searched, at 0 K with static nuclei. One-shot HSE06 is HSE06's energy and levels on r²SCAN+rVV10's orbitals, without self-consistency. Each member is in the lowest form that was found to keep its phase and its dopants' depth, and their sites in those needn't be alike. r²SCAN+rVV10's segregation energies, against 4 estimated from annealed surfaces (Y in ZrO2 and Al2O3, Ca in MgO and Mg in Al2O3): 143% off on average (our mark is 50%), and 3 are too large in size; 4 of 4 have the right sign. This missed our marks. Their trends across dopants, and the solution energies, are unchecked. A search with twice the effort, from another seed, found a lower form, by over 0.05 eV a cell, in 3 of 35 of the dopants' depths that keep their phase. The largest gain was 1.05 eV a cell, or 70% of their mean solution energy."], "members": [{"member": "monoclinic (P2₁/c), (-111)", "r²SCAN+rVV10": -1.045, "r²SCAN": -0.92, "PBEsol": -0.872, "LDA": -0.97, "one-shot HSE06": -0.829}, {"member": "polar orthorhombic (Pca2₁), (111), with 2 × (OH⁻ added on the polarisation's positive face and H⁺ added on its negative one)", "note": "Its record lists doubts. Its top is the polarisation's negative face.", "r²SCAN+rVV10": -1.167, "r²SCAN": -1.113, "PBEsol": -1.023, "LDA": -1.123, "one-shot HSE06": -1.113}, {"member": "tetragonal (P4₂/nmc), (101)", "note": "Its record lists doubts.", "r²SCAN+rVV10": -0.521, "r²SCAN": -0.617, "PBEsol": -0.418, "LDA": -0.195, "one-shot HSE06": -0.683}], "agreement": {"margin": 0.03, "all methods": {"on_each_member's_sign": {"agree": 3, "disagree": 0}, "on_each_pair's_order": {"agree": 3, "disagree": 0}}, "r²SCAN against r²SCAN+rVV10": {"on_each_member's_sign": {"agree": 3, "disagree": 0}, "on_each_pair's_order": {"agree": 3, "disagree": 0}, "mean_difference": 0.0277, "mean_absolute_difference_as_percent_of_the_mean_size": 10.1, "mean_absolute_difference_in_changes_between_members_as_percent_of_their_mean_size": 34.2}, "PBEsol against r²SCAN+rVV10": {"on_each_member's_sign": {"agree": 3, "disagree": 0}, "on_each_pair's_order": {"agree": 3, "disagree": 0}, "mean_difference": 0.14, "mean_absolute_difference_as_percent_of_the_mean_size": 15.4, "mean_absolute_difference_in_changes_between_members_as_percent_of_their_mean_size": 10.8}, "LDA against r²SCAN+rVV10": {"on_each_member's_sign": {"agree": 3, "disagree": 0}, "on_each_pair's_order": {"agree": 3, "disagree": 0}, "mean_difference": 0.148, "mean_absolute_difference_as_percent_of_the_mean_size": 16.3, "mean_absolute_difference_in_changes_between_members_as_percent_of_their_mean_size": 43.7}, "one-shot HSE06 against r²SCAN+rVV10": {"on_each_member's_sign": {"agree": 3, "disagree": 0}, "on_each_pair's_order": {"agree": 3, "disagree": 0}, "mean_difference": 0.036, "mean_absolute_difference_as_percent_of_the_mean_size": 15.8, "mean_absolute_difference_in_changes_between_members_as_percent_of_their_mean_size": 58.5}}}, {"quantity": "the segregation energy from the middle to the second layer, in eV for each atom of the first-named dopant", "methods_and_checks": ["Single points, in VASP unless another code is named, on r²SCAN+rVV10 structures that the learned potential PET-MAD searched, at 0 K with static nuclei. One-shot HSE06 is HSE06's energy and levels on r²SCAN+rVV10's orbitals, without self-consistency. Each member is in the lowest form that was found to keep its phase and its dopants' depth, and their sites in those needn't be alike. r²SCAN+rVV10's segregation energies, against 4 estimated from annealed surfaces (Y in ZrO2 and Al2O3, Ca in MgO and Mg in Al2O3): 143% off on average (our mark is 50%), and 3 are too large in size; 4 of 4 have the right sign. This missed our marks. Their trends across dopants, and the solution energies, are unchecked. A search with twice the effort, from another seed, found a lower form, by over 0.05 eV a cell, in 3 of 35 of the dopants' depths that keep their phase. The largest gain was 1.05 eV a cell, or 70% of their mean solution energy."], "members": [{"member": "monoclinic (P2₁/c), (-111)", "r²SCAN+rVV10": -0.211, "r²SCAN": -0.179, "PBEsol": -0.195, "LDA": -0.256, "one-shot HSE06": -0.176}, {"member": "tetragonal (P4₂/nmc), (101)", "note": "Its record lists doubts.", "r²SCAN+rVV10": -0.567, "r²SCAN": -0.596, "PBEsol": -0.512, "LDA": -0.438, "one-shot HSE06": -0.598}], "agreement": {"margin": 0.03, "all methods": {"on_each_member's_sign": {"agree": 2, "disagree": 0}, "on_each_pair's_order": {"agree": 1, "disagree": 0}}, "r²SCAN against r²SCAN+rVV10": {"on_each_member's_sign": {"agree": 2, "disagree": 0}, "on_each_pair's_order": {"agree": 1, "disagree": 0}, "mean_difference": 0.0015, "mean_absolute_difference_as_percent_of_the_mean_size": 7.8, "mean_absolute_difference_in_changes_between_members_as_percent_of_their_mean_size": 17.1}, "PBEsol against r²SCAN+rVV10": {"on_each_member's_sign": {"agree": 2, "disagree": 0}, "on_each_pair's_order": {"agree": 1, "disagree": 0}, "mean_difference": 0.0355, "mean_absolute_difference_as_percent_of_the_mean_size": 9.1, "mean_absolute_difference_in_changes_between_members_as_percent_of_their_mean_size": 11.0}, "LDA against r²SCAN+rVV10": {"on_each_member's_sign": {"agree": 2, "disagree": 0}, "on_each_pair's_order": {"agree": 1, "disagree": 0}, "mean_difference": 0.042, "mean_absolute_difference_as_percent_of_the_mean_size": 22.4, "mean_absolute_difference_in_changes_between_members_as_percent_of_their_mean_size": 48.9}, "one-shot HSE06 against r²SCAN+rVV10": {"on_each_member's_sign": {"agree": 2, "disagree": 0}, "on_each_pair's_order": {"agree": 1, "disagree": 0}, "mean_difference": 0.002, "mean_absolute_difference_as_percent_of_the_mean_size": 8.5, "mean_absolute_difference_in_changes_between_members_as_percent_of_their_mean_size": 18.5}}}, {"quantity": "the segregation energy from the second to the top layer, in eV for each atom of the first-named dopant", "methods_and_checks": ["Single points, in VASP unless another code is named, on r²SCAN+rVV10 structures that the learned potential PET-MAD searched, at 0 K with static nuclei. One-shot HSE06 is HSE06's energy and levels on r²SCAN+rVV10's orbitals, without self-consistency. Each member is in the lowest form that was found to keep its phase and its dopants' depth, and their sites in those needn't be alike. r²SCAN+rVV10's segregation energies, against 4 estimated from annealed surfaces (Y in ZrO2 and Al2O3, Ca in MgO and Mg in Al2O3): 143% off on average (our mark is 50%), and 3 are too large in size; 4 of 4 have the right sign. This missed our marks. Their trends across dopants, and the solution energies, are unchecked. A search with twice the effort, from another seed, found a lower form, by over 0.05 eV a cell, in 3 of 35 of the dopants' depths that keep their phase. The largest gain was 1.05 eV a cell, or 70% of their mean solution energy."], "members": [{"member": "monoclinic (P2₁/c), (-111)", "r²SCAN+rVV10": -0.834, "r²SCAN": -0.741, "PBEsol": -0.678, "LDA": -0.714, "one-shot HSE06": -0.653}, {"member": "tetragonal (P4₂/nmc), (101)", "note": "Its record lists doubts.", "r²SCAN+rVV10": 0.046, "r²SCAN": -0.021, "PBEsol": 0.094, "LDA": 0.243, "one-shot HSE06": -0.085}], "agreement": {"margin": 0.03, "all methods": {"on_each_member's_sign": {"agree": 1, "disagree": 1}, "on_each_pair's_order": {"agree": 1, "disagree": 0}}, "r²SCAN against r²SCAN+rVV10": {"on_each_member's_sign": {"agree": 1, "disagree": 0, "too_close_to_tell": 1}, "on_each_pair's_order": {"agree": 1, "disagree": 0}, "mean_difference": 0.013, "mean_absolute_difference_as_percent_of_the_mean_size": 18.2, "mean_absolute_difference_in_changes_between_members_as_percent_of_their_mean_size": 18.2}, "PBEsol against r²SCAN+rVV10": {"on_each_member's_sign": {"agree": 2, "disagree": 0}, "on_each_pair's_order": {"agree": 1, "disagree": 0}, "mean_difference": 0.102, "mean_absolute_difference_as_percent_of_the_mean_size": 23.2, "mean_absolute_difference_in_changes_between_members_as_percent_of_their_mean_size": 12.3}, "LDA against r²SCAN+rVV10": {"on_each_member's_sign": {"agree": 2, "disagree": 0}, "on_each_pair's_order": {"agree": 1, "disagree": 0}, "mean_difference": 0.159, "mean_absolute_difference_as_percent_of_the_mean_size": 36.0, "mean_absolute_difference_in_changes_between_members_as_percent_of_their_mean_size": 8.8}, "one-shot HSE06 against r²SCAN+rVV10": {"on_each_member's_sign": {"agree": 1, "disagree": 1}, "on_each_pair's_order": {"agree": 1, "disagree": 0}, "mean_difference": 0.025, "mean_absolute_difference_as_percent_of_the_mean_size": 35.5, "mean_absolute_difference_in_changes_between_members_as_percent_of_their_mean_size": 35.5}}}, {"quantity": "the solution energy in the middle, against the dopants' and the host's own compounds, in eV for each atom of the first-named dopant", "methods_and_checks": ["Single points, in VASP unless another code is named, on r²SCAN+rVV10 structures that the learned potential PET-MAD searched, at 0 K with static nuclei. One-shot HSE06 is HSE06's energy and levels on r²SCAN+rVV10's orbitals, without self-consistency. Each member is in the lowest form that was found to keep its phase and its dopants' depth, and their sites in those needn't be alike. r²SCAN+rVV10's segregation energies, against 4 estimated from annealed surfaces (Y in ZrO2 and Al2O3, Ca in MgO and Mg in Al2O3): 143% off on average (our mark is 50%), and 3 are too large in size; 4 of 4 have the right sign. This missed our marks. Their trends across dopants, and the solution energies, are unchecked. A search with twice the effort, from another seed, found a lower form, by over 0.05 eV a cell, in 3 of 35 of the dopants' depths that keep their phase. The largest gain was 1.05 eV a cell, or 70% of their mean solution energy."], "members": [{"member": "monoclinic (P2₁/c), (-111)", "r²SCAN+rVV10": 1.709, "r²SCAN": 1.599, "PBEsol": 1.529, "LDA": 1.737, "one-shot HSE06": 1.542}, {"member": "polar orthorhombic (Pca2₁), (111), with 2 × (OH⁻ added on the polarisation's positive face and H⁺ added on its negative one)", "note": "Its record lists doubts. Its top is the polarisation's negative face.", "r²SCAN+rVV10": 1.699, "r²SCAN": 1.602, "PBEsol": 1.496, "LDA": 1.683, "one-shot HSE06": 1.571}, {"member": "tetragonal (P4₂/nmc), (101)", "note": "Its record lists doubts.", "r²SCAN+rVV10": 0.907, "r²SCAN": 0.816, "PBEsol": 0.775, "LDA": 0.884, "one-shot HSE06": 0.754}], "agreement": {"margin": 0.03, "all methods": {"on_each_member's_sign": {"agree": 3, "disagree": 0}, "on_each_pair's_order": {"agree": 2, "disagree": 0, "too_close_to_tell": 1}}, "r²SCAN against r²SCAN+rVV10": {"on_each_member's_sign": {"agree": 3, "disagree": 0}, "on_each_pair's_order": {"agree": 2, "disagree": 0, "too_close_to_tell": 1}, "mean_difference": -0.0993, "mean_absolute_difference_as_percent_of_the_mean_size": 6.9, "mean_absolute_difference_in_changes_between_members_as_percent_of_their_mean_size": 2.4}, "PBEsol against r²SCAN+rVV10": {"on_each_member's_sign": {"agree": 3, "disagree": 0}, "on_each_pair's_order": {"agree": 2, "disagree": 0, "too_close_to_tell": 1}, "mean_difference": -0.172, "mean_absolute_difference_as_percent_of_the_mean_size": 11.9, "mean_absolute_difference_in_changes_between_members_as_percent_of_their_mean_size": 8.9}, "LDA against r²SCAN+rVV10": {"on_each_member's_sign": {"agree": 3, "disagree": 0}, "on_each_pair's_order": {"agree": 2, "disagree": 0, "too_close_to_tell": 1}, "mean_difference": -0.00367, "mean_absolute_difference_as_percent_of_the_mean_size": 1.6, "mean_absolute_difference_in_changes_between_members_as_percent_of_their_mean_size": 6.4}, "one-shot HSE06 against r²SCAN+rVV10": {"on_each_member's_sign": {"agree": 3, "disagree": 0}, "on_each_pair's_order": {"agree": 2, "disagree": 0, "too_close_to_tell": 1}, "mean_difference": -0.149, "mean_absolute_difference_as_percent_of_the_mean_size": 10.4, "mean_absolute_difference_in_changes_between_members_as_percent_of_their_mean_size": 4.9}}}, {"quantity": "the solution energy in the top layer, against the dopants' and the host's own compounds, in eV for each atom of the first-named dopant", "methods_and_checks": ["Single points, in VASP unless another code is named, on r²SCAN+rVV10 structures that the learned potential PET-MAD searched, at 0 K with static nuclei. One-shot HSE06 is HSE06's energy and levels on r²SCAN+rVV10's orbitals, without self-consistency. Each member is in the lowest form that was found to keep its phase and its dopants' depth, and their sites in those needn't be alike. r²SCAN+rVV10's segregation energies, against 4 estimated from annealed surfaces (Y in ZrO2 and Al2O3, Ca in MgO and Mg in Al2O3): 143% off on average (our mark is 50%), and 3 are too large in size; 4 of 4 have the right sign. This missed our marks. Their trends across dopants, and the solution energies, are unchecked. A search with twice the effort, from another seed, found a lower form, by over 0.05 eV a cell, in 3 of 35 of the dopants' depths that keep their phase. The largest gain was 1.05 eV a cell, or 70% of their mean solution energy."], "members": [{"member": "monoclinic (P2₁/c), (-111)", "r²SCAN+rVV10": 0.664, "r²SCAN": 0.679, "PBEsol": 0.657, "LDA": 0.768, "one-shot HSE06": 0.713}, {"member": "polar orthorhombic (Pca2₁), (111), with 2 × (OH⁻ added on the polarisation's positive face and H⁺ added on its negative one)", "note": "Its record lists doubts. Its top is the polarisation's negative face.", "r²SCAN+rVV10": 0.532, "r²SCAN": 0.488, "PBEsol": 0.473, "LDA": 0.561, "one-shot HSE06": 0.458}, {"member": "tetragonal (P4₂/nmc), (101)", "note": "Its record lists doubts.", "r²SCAN+rVV10": 0.387, "r²SCAN": 0.199, "PBEsol": 0.356, "LDA": 0.689, "one-shot HSE06": 0.071}], "agreement": {"margin": 0.03, "all methods": {"on_each_member's_sign": {"agree": 3, "disagree": 0}, "on_each_pair's_order": {"agree": 2, "disagree": 1}}, "r²SCAN against r²SCAN+rVV10": {"on_each_member's_sign": {"agree": 3, "disagree": 0}, "on_each_pair's_order": {"agree": 3, "disagree": 0}, "mean_difference": -0.0723, "mean_absolute_difference_as_percent_of_the_mean_size": 15.6, "mean_absolute_difference_in_changes_between_members_as_percent_of_their_mean_size": 73.3}, "PBEsol against r²SCAN+rVV10": {"on_each_member's_sign": {"agree": 3, "disagree": 0}, "on_each_pair's_order": {"agree": 3, "disagree": 0}, "mean_difference": -0.0323, "mean_absolute_difference_as_percent_of_the_mean_size": 6.1, "mean_absolute_difference_in_changes_between_members_as_percent_of_their_mean_size": 18.8}, "LDA against r²SCAN+rVV10": {"on_each_member's_sign": {"agree": 3, "disagree": 0}, "on_each_pair's_order": {"agree": 2, "disagree": 1}, "mean_difference": 0.145, "mean_absolute_difference_as_percent_of_the_mean_size": 27.5, "mean_absolute_difference_in_changes_between_members_as_percent_of_their_mean_size": 98.6}, "one-shot HSE06 against r²SCAN+rVV10": {"on_each_member's_sign": {"agree": 3, "disagree": 0}, "on_each_pair's_order": {"agree": 3, "disagree": 0}, "mean_difference": -0.114, "mean_absolute_difference_as_percent_of_the_mean_size": 27.7, "mean_absolute_difference_in_changes_between_members_as_percent_of_their_mean_size": 131.8}}}, {"quantity": "the change in the top's vacuum level over the bottom's, with the dopants in the top layer, in eV", "methods_and_checks": [{"for": ["monoclinic (P2₁/c), (-111)", "tetragonal (P4₂/nmc), (101)"], "about": "Single points, in VASP unless another code is named, on r²SCAN+rVV10 structures that the learned potential PET-MAD searched, at 0 K with static nuclei. One-shot HSE06 is HSE06's energy and levels on r²SCAN+rVV10's orbitals, without self-consistency. Each member is in the lowest form that was found to keep its phase and its dopants' depth, and their sites in those needn't be alike. It hasn't been checked against measurements. A search with twice the effort, from another seed, found a lower form, by over 0.05 eV a cell, in 3 of 35 of the dopants' depths that keep their phase. The largest gain was 1.05 eV a cell, or 70% of their mean solution energy. A doped film often has several nearly tied forms, and which is lowest can change the vacuum's step by 1 eV, or as much as its whole size."}, {"for": ["polar orthorhombic (Pca2₁), (111), with 2 × (OH⁻ added on the polarisation's positive face and H⁺ added on its negative one)"], "about": "Single points, in VASP unless another code is named, on r²SCAN+rVV10 structures that the learned potential PET-MAD searched, at 0 K with static nuclei. One-shot HSE06 is HSE06's energy and levels on r²SCAN+rVV10's orbitals, without self-consistency. Each member is in the lowest form that was found to keep its phase and its dopants' depth, and their sites in those needn't be alike. It hasn't been checked against measurements. A search with twice the effort, from another seed, found a lower form, by over 0.05 eV a cell, in 3 of 35 of the dopants' depths that keep their phase. The largest gain was 1.05 eV a cell, or 70% of their mean solution energy. With hydrogen on the faces, the levels depend on which of several nearly tied arrangements is lowest. In 33 of our first 94 watered films with several forms, those within 0.1 eV of each other differed by over 0.5 eV in the vacuum's step, and by up to 1.9 eV, or 30% of an ionisation energy. A doped film often has several nearly tied forms, and which is lowest can change the vacuum's step by 1 eV, or as much as its whole size."}], "members": [{"member": "monoclinic (P2₁/c), (-111)", "r²SCAN+rVV10": -0.46, "r²SCAN": -0.46, "PBEsol": -0.43, "LDA": -0.42}, {"member": "polar orthorhombic (Pca2₁), (111), with 2 × (OH⁻ added on the polarisation's positive face and H⁺ added on its negative one)", "note": "Its record lists doubts. Its top is the polarisation's negative face.", "r²SCAN+rVV10": 0.1, "r²SCAN": 0.1, "PBEsol": 0.1, "LDA": 0.1}, {"member": "tetragonal (P4₂/nmc), (101)", "note": "Its record lists doubts.", "r²SCAN+rVV10": -0.14, "r²SCAN": -0.14, "PBEsol": -0.12, "LDA": -0.13}], "agreement": {"margin": 0.05, "all methods": {"on_each_member's_sign": {"agree": 3, "disagree": 0}, "on_each_pair's_order": {"agree": 3, "disagree": 0}}, "r²SCAN against r²SCAN+rVV10": {"on_each_member's_sign": {"agree": 3, "disagree": 0}, "on_each_pair's_order": {"agree": 3, "disagree": 0}, "mean_difference": 0.0, "mean_absolute_difference_as_percent_of_the_mean_size": 0.0, "mean_absolute_difference_in_changes_between_members_as_percent_of_their_mean_size": 0.0}, "PBEsol against r²SCAN+rVV10": {"on_each_member's_sign": {"agree": 3, "disagree": 0}, "on_each_pair's_order": {"agree": 3, "disagree": 0}, "mean_difference": 0.0167, "mean_absolute_difference_as_percent_of_the_mean_size": 7.1, "mean_absolute_difference_in_changes_between_members_as_percent_of_their_mean_size": 5.4}, "LDA against r²SCAN+rVV10": {"on_each_member's_sign": {"agree": 3, "disagree": 0}, "on_each_pair's_order": {"agree": 3, "disagree": 0}, "mean_difference": 0.0167, "mean_absolute_difference_as_percent_of_the_mean_size": 7.1, "mean_absolute_difference_in_changes_between_members_as_percent_of_their_mean_size": 7.1}}}]}